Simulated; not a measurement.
{"formula": "CaZn2P2", "space_group": "P-3m1", "property": "relaxed structure and ground state", "method": {"name": "r²SCAN+D4", "program": "dft", "in_general": "The crystal is relaxed with density functional theory in a plane-wave PAW code, using r²SCAN+D4, with spin. That is r²SCAN, a meta-GGA functional, with the D4 correction for dispersion forces. DFT starts from a learned potential's guess (PET-MAD or PET-OMat) where that lies near the starting structure, and from the starting structure too where the guess goes far. A few collinear magnetic orders are tried wherever a moment survives, and the relaxation keeps the starting symmetry unless such an order lowers it. All this is at 0 K, for perfectly ordered crystals, without zero-point energy, spin–orbit coupling or a Hubbard U. D4 adds an attraction between pairs of atoms, whose strength goes by their elements, their numbers of neighbours and their estimated charges, and a term for triples. For many elements the pairs' strength can change abruptly with the number of neighbours, which put steps of up to 40 meV per atom in the energies of their measured crystals as we scaled the cells. Such steps turned up with Be, Na, Mg, K, Ca, Cr, Mn, Fe, Co, Ni, Rb, Sr, Tc, Ru, Pd, In, Sn, Cs, Ba, Eu, Re, Os, Tl and Pb, though seldom with some of them. Smaller ones, of up to about 7 meV per atom, also turned up with some of the other elements, most often Mo and W."}, "notes": ["The dispersion term of r²SCAN+D4 can change abruptly with an atom's number of neighbours. As we scaled measured crystals' cells, this put steps of up to 25 meV per atom in the energies of some with Ca. We didn't check this crystal or its elements' references for such a step. One could make its cell and energy wrong."], "values": {"volume_Å3_per_atom": 18.79, "density_g_per_cm3": 4.11, "formation_energy_eV_per_atom": -0.84, "band_gap_eV": 1.1, "least_direct_gap_eV": 1.45, "magnetic_order": "none"}, "structure": {"cell": {"a": 4, "c": 6.781}, "sites": [["Ca", "1a", 0, 0, 0], ["Zn", "2d", "1/3", "2/3", 0.3668], ["P", "2d", "1/3", "2/3", 0.7371]], "relaxed_in": "r²SCAN+D4", "starting_structure": "a measured one from the Crystallography Open Database", "before_relaxation": {"space_group": "P-3m1", "cell": {"a": 4.038, "c": 6.836}, "sites": [["Ca", "1a", 0, 0, 0], ["Zn", "2d", "1/3", "2/3", 0.3682], ["P", "2d", "1/3", "2/3", 0.7394]]}}, "measured": ["Measured at an unlisted temperature: a = 4.038 Å and c = 6.836 Å (Zeitschrift für Naturforschung B 32, 753, 1977; COD 7221217). The relaxed volume is 2.7% smaller. In the measured cell, the relaxed fractional coordinates put every atom within 0.02 Å of its measured place."], "notes_on_the_results": {"notes": ["Relaxed CaZn₂P₂: space group P-3m1, 5 atoms in the primitive cell, 18.79 Å³ per atom, 4.11 g/cm³", "Neighbours: Ca has 6 P at 2.92 Å [CaP₆ octahedron, angles 87 to 93°]. Zn has 4 P (3 at 2.41 and 1 at 2.51 Å) and 3 Zn at 2.93 Å [ZnP₄ tetrahedron]. P has 4 Zn (3 at 2.41 and 1 at 2.51 Å) and 3 Ca at 2.92 Å. The shortest Ca–Zn distance is 3.39 Å and Ca–Ca 4.00 Å.", "Formation energy: −0.840 eV per atom, from fcc Ca (space group Fm-3m), hcp Zn (space group P6_3/mmc) and black P (space group Cmce; measured enthalpies usually start from red P or else from white P, which lies higher).", "Magnetism: no moments survive from a start with parallel spins.", "Band gap (r²SCAN+D4): 1.10 eV, indirect, from Γ to M. The least direct gap is 1.45 eV, at Γ."]}, "run_times": {"this_calculation": ["r²SCAN+D4 single point, 2 runs (5 atoms): 4 s (144 k-points, spin-polarised) and 4 s (450 k-points) on 4 vCPUs (AMD EPYC).", "r²SCAN+D4 relaxation (5 atoms, 144 k-points, 5 steps): 5 s on 4 vCPUs (AMD EPYC).", "r²SCAN+D4 single point with band energies, 2 runs (5 atoms, 144 k-points): 3 s (bands at 9 k-points) and 4 s (bands at 77 k-points) on 4 vCPUs (AMD EPYC).", "Together these used 80 vCPU-seconds."]}}